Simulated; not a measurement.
{"formula": "Cu6Au2Ge", "space_group": "P2/m", "property": "electric field gradients and quadrupole couplings", "method": {"name": "r²SCAN", "program": "dft", "known_error": "These runs use's own PAW data, which differ from the ground state's."}, "notes": ["The gradients are for atoms at rest. Vzz is the tensor's principal value of largest size. A coupling is the size of eQVzz/h, for the isotope's tabulated quadrupole moment Q (Stone, IAEA, INDC(NDS)-0833, 2021). A site's number counts its element's sites in the structure's order.", "Spin–orbit coupling is left out, which can move the gradients at and beside Au. In our tests it moved some heavy elements' by next to nothing, and Bi's in Bi₂Se₃ by over half."], "caution": "Some of these results are doubtful; see the notes after them.", "structure": {"cell": {"a": 6.279, "b": 2.714, "c": 7.386, "beta": 102.36}, "sites": [["Cu", "2m", 0.0062, 0, 0.6806], ["Cu", "2m", 0.382, 0, 0.2155], ["Cu", "2n", 0.3112, 0.5, 0.9086], ["Au", "2n", 0.2998, 0.5, 0.5439], ["Ge", "1a", 0, 0, 0]], "relaxed_in": "r²SCAN", "starting_structure": "a calculated one from the Alexandria database"}, "values": {"sites": {"Cu1": {"Vzz_1e21_V_per_m2": -1.75, "asymmetry": 0.01, "isotope": "63Cu", "quadrupole_coupling_size_MHz": 9.33, "highest_NQR_line_MHz": 4.67}, "Cu2": {"Vzz_1e21_V_per_m2": -1.05, "asymmetry": 0.42, "isotope": "63Cu", "quadrupole_coupling_size_MHz": 5.58, "highest_NQR_line_MHz": 2.87}, "Cu3": {"Vzz_1e21_V_per_m2": -1.71, "asymmetry": 0.31, "isotope": "63Cu", "quadrupole_coupling_size_MHz": 9.08, "highest_NQR_line_MHz": 4.61}, "Au": {"Vzz_1e21_V_per_m2": -7.97, "asymmetry": 0.42, "Vzz_axis": "along b (towards a neighbouring Au)", "isotope": "197Au", "quadrupole_coupling_size_MHz": 105, "highest_NQR_line_MHz": 54.2}, "Ge": {"Vzz_1e21_V_per_m2": 9.68, "asymmetry": 0.85, "isotope": "73Ge", "quadrupole_coupling_size_MHz": 45.9, "highest_NQR_line_MHz": 7.18}}}, "ground_state": {"method": "r²SCAN", "program": "dft", "energy_above_hull_meV_per_atom": 92, "magnetic_order": "none"}, "notes_on_the_results": {"notes": ["By Löwdin's projections in the DFT code, Au's d orbitals hold 9.74 electrons, and dxy + dx²−y² − (dxz + dyz)/2 − dz² is +0.03, with z along the axis of Vzz. These counts move charge from anions to cations, so they compare only between sites with like neighbours, and to about 0.03 electron. A positive imbalance makes Vzz more positive, but uneven p orbitals, which aren't counted, often outweigh it.", "The gradient at Au is less sure than the known error says. Those of linear gold(I) were 11 to 38% too small, and those of square-planar gold(III) up to 1.9 mm/s off, most of all where the measured one is near zero.", "At Cu1, Cu2, Cu3 and Ge, a coarser mesh of k-points may change the gradient by up to a quarter, or by 0.04 × 10²¹ V/m² where it is small.", "Where the asymmetry is near 1, Vzz's sign and axis say little."]}, "run_times": {"this_property": ["r²SCAN single point with electric field gradients (9 atoms, 3,120 k-points): 1.9 min on 16 vCPUs (Intel Xeon).", "r²SCAN single point with electric field gradients on a coarser k-mesh as a check (9 atoms, 1,520 k-points): 2.0 min on 4 vCPUs (Intel Xeon).", "r²SCAN single point (9 atoms, 720 k-points): 33 s on 16 vCPUs (Intel Xeon).", "Together these used 47 vCPU-minutes."]}}